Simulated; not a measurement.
{"formula": "Cu2Cd3Br8", "space_group": "C2/m", "property": "band gap", "method": {"name": "HSE06, without phonons or spin–orbit coupling, but for the values that name the coupling", "program": "dft", "known_error": "In our tests on 80 compounds of Cu or Ag, HSE06 missed the measured gap by 0.35 eV on average, and was usually too narrow."}, "notes": ["Coordinates of k are in the reciprocal axes of the conventional cell.", "The remaining notes are on the crystal's structure and ground state.", "r²SCAN binds monovalent Cu in halides too weakly against divalent Cu and the metal, by 0.3 to 0.5 eV for each Cu atom in our tests against measurement. So it makes the real CuCl, CuBr and CuI unstable, and halides with less Cu too stable."], "structure": {"cell": {"a": 13.456, "b": 7.965, "c": 6.894, "beta": 110.08}, "sites": [["Cu", "4i", 0.3963, 0, 0.9308], ["Cd", "2a", 0, 0, 0], ["Cd", "4h", 0, 0.2525, 0.5], ["Br", "4i", 0.1248, 0, 0.75], ["Br", "4i", 0.3728, 0, 0.2568], ["Br", "8j", 0.1258, 0.2439, 0.2551]], "relaxed_in": "r²SCAN+rVV10", "starting_structure": "a calculated one from the Alexandria database"}, "values": {"band_gap_eV": 2.9, "gap_type": "indirect", "valence_top_at": "zone-boundary point k = (1, 0, 0)", "conduction_bottom_at": "Γ", "least_direct_gap_eV": 2.95, "least_direct_gap_at": "Γ", "band_gap_with_spin_orbit_eV": 2.89}, "ground_state": {"method": "r²SCAN+rVV10", "program": "dft", "energy_above_hull_meV_per_atom": 18, "band_gap_eV": 1.73, "magnetic_order": "none"}, "notes_on_the_results": {"notes": ["The gap with spin–orbit coupling is HSE06's, less the 0.01 eV that the coupling takes from the gap in r²SCAN on this structure."]}, "run_times": {"this_property": ["HSE06 single point with band energies (13 atoms, 30 k-points, bands at 4 k-points): 21 s on 16 vCPUs (AMD EPYC).", "r²SCAN single point, 2 runs (13 atoms): 17 s (126 k-points) and 22 s (30 k-points) on 4 vCPUs (Intel Xeon).", "r²SCAN single point with band energies (13 atoms, 30 k-points, bands at 81 k-points): 7 s on 16 vCPUs (AMD EPYC).", "r²SCAN single point with band energies (13 atoms, 30 k-points, bands at 20 k-points): 10 s on 4 vCPUs (Intel Xeon).", "r²SCAN+SOC single point with band energies (13 atoms, 30 k-points, with a search for the band edges over many further k-points): 8 s on 16 vCPUs (AMD EPYC).", "Together these used 13 vCPU-minutes.", "Of these, the runs added for a study of the band edges with spin–orbit coupling (methods run: r²SCAN, r²SCAN+SOC) used 7.3 vCPU-minutes.", "A calculation may also rest on runs that weren't added for it."]}}